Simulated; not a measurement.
{"formula": "BaAu2GaSn", "space_group": "I-4m2", "property": "Mössbauer parameters", "of": {"nucleus": "119Sn"}, "method": {"name": "r²SCAN", "program": "dft", "known_error": "In our tests its isomer shifts missed 27 measured ones by 0.12 mm/s on average, and its splittings were typically a quarter off, and too large for tin(II)."}, "notes": ["The parameters are for atoms at rest. Velocities are for the γ ray of 23.87 keV. The splitting has the sign of eQVzz, for the excited level's tabulated quadrupole moment Q of −132 mb (Stone, IAEA, INDC(NDS)-0833, 2021).", "The isomer shift is against CaSnO₃ or SnO₂, from the density at the nucleus by a straight line that is fitted to the measured shifts of 27 sites. How well it ranks similar crystals hasn't been tested.", "Spin–orbit coupling is left out, which can move the gradients at and beside Au and Sn. In our tests it moved some heavy elements' by next to nothing, and Bi's in Bi₂Se₃ by over half."], "caution": "The crystal's structure or ground state is in some doubt; see the notes after the results.", "values": {"sites": {"Sn": {"isomer_shift_mm_per_s": 2.05, "quadrupole_splitting_mm_per_s": 0.87, "Vzz_1e21_V_per_m2": -10.5, "asymmetry": 0, "Vzz_axis": "along c"}}}, "structure": {"cell": {"a": 4.68, "c": 11.361}, "sites": [["Ba", "2a", 0, 0, 0], ["Au", "4e", 0, 0, 0.3748], ["Ga", "2c", 0, 0.5, 0.25], ["Sn", "2d", 0, 0.5, 0.75]], "relaxed_in": "r²SCAN", "starting_structure": "a calculated one from the Alexandria database"}, "ground_state": {"method": "r²SCAN", "program": "dft", "energy_above_hull_meV_per_atom": 43, "magnetic_order": "none"}, "notes_on_the_results": {"notes": ["By Löwdin's projections, Sn's valence shell holds 1.46 s and 2.76 p electrons, of which the p orbital along the axis of Vzz holds 1.03 electrons, and the two across it 0.86 each on average. These counts move charge from anions to cations, so they compare only between sites with like neighbours, and to about 0.03 electron. In our tests an imbalance of under 0.2 electron followed the gradient poorly. In a few test crystals an s electron was worth about +3.6 mm/s of shift, and a p electron −0.4.", "The remaining notes are on the crystal's structure and ground state.", "Another structure of this formula, one from OQMD in space group P4/nmm, lies 41 meV per atom below the crystal."]}, "run_times": {"this_property": ["r²SCAN single point with electric field gradients, 2 runs (5 atoms): 80 s (1,600 k-points) and 81 s (3,200 k-points) on 4 vCPUs (Intel Xeon).", "r²SCAN single point (5 atoms, 864 k-points): 81 s on 4 vCPUs (Intel Xeon).", "Together these used 16 vCPU-minutes."]}}